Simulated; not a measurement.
{"material": "amorphous SiO₂/largely crystalline HfO₂ with an oxide layer of 75% Sc and 25% Ga", "family": "dipole layers between amorphous silica and largely crystalline hafnia", "design": {"dopant": "Ga", "codopant": "Sc", "share": 75}, "added_cations_1e14_per_cm2": {"Ga": 1.81, "Sc": 5.44}, "method": "Learned potentials made this structure. NEP89 quenched the two films, and PET-MAD relaxed them, and then, with every mass set to 25 u, melted the middle of the stack at 5000 K, held it at 3200 K for 4.5 ps, cooled it to 1400 K in 9 ps and then to 100 K, and relaxed it. r²SCAN at 500 eV (PAW, Γ point, dipole correction) then relaxed it for up to 12 steps, towards 0.12 eV/Å. Atoms tagged 0 stayed where the potentials put them, and those tagged 2 moved as one body. The undoped stacks' and crystalline oxides' values were calculated beforehand in the DFT code, with the same PAW files. A threshold shift is the vacuum step of a blank, which is the same stack with a layer of HfO₂, less this stack's.", "check_against_measurements": "This method missed its check: for six elements, differences between mean shifts were 0.32 V off, where 0.25 was allowed and predicting no change gives 0.44. That supports a large change's direction, and not its size. The other quantities are unchecked. No measured shift was compared for Ga. Measured with Sc alone, in other stacks: −0.05 V for a whole film of its oxide, with fixed charge taken out (Adachi et al., ECS Transactions 11(4), 157, 2007).", "limits": "There is no silicon channel, gate metal or fixed charge, and the layer was put at the interface by hand. The potentials have no explicit long-range electrostatics. PET-MAD's energies favour large dipoles more than r²SCAN's do, so it probably exaggerates differences between layers. The slab's free faces can set its gap. The melt's height is fixed by an assumed volume for each oxide, which the added thickness mostly repeats.", "note": "This is one small glass. Its step scatters from glass to glass by 0.6 to 1.2 V, depending on the layer, so only the mean of many is a prediction. A state's shares are as the DFT code divides it among the atoms, and another division would give other shares.", "zero_of_the_shifts": "The blank only adds HfO₂ to HfO₂, which should shift nothing, yet its vacuum step lies 0.26 ± 0.05 V from that of the stack with no layer, for an unknown cause. So the zero of these shifts is unsure by about that much, and those from the blank were mostly more negative than the measured ones. This layer's mean shift is negative from the blank and positive from the stack with no layer, so the calculation doesn't show which way it moves a threshold.", "threshold_shift_of_all_cells_V": {"mean": -0.206, "standard_error": 0.065, "cells": 125, "mean_from_the_stack_with_no_layer": 0.062}, "r2SCAN": {"vacuum_step_hafnia_less_silica_eV": -1.324, "slab_gap_eV": 3.808, "highest_filled_state_shares": {"Si": 0.0, "O": 0.95, "Hf": 0.05, "Sc": 0.0, "Ga": 0.0}, "lowest_empty_state_shares": {"Si": 0.0, "O": 0.26, "Hf": 0.12, "Sc": 0.61, "Ga": 0.0}, "threshold_shift_V": -0.768, "largest_force_left_eV_per_angstrom": 0.112, "dopants": {"Ga": {"effective_coordination_number": 3.92, "oxygen_bond_angstrom": 1.844, "share_of_its_oxygens_on_Si": 0.88, "share_of_its_oxygens_on_Hf": 0.25}, "Sc": {"effective_coordination_number": 4.65, "oxygen_bond_angstrom": 2.069, "share_of_its_oxygens_on_Si": 0.48, "share_of_its_oxygens_on_Hf": 0.56}}, "Si_O_Si_bridges": 39, "oxygens_on_one_Si": 19, "O_O_bonds": 0}, "structure_from_the_learned_potentials": {"cell_angstrom": [10.5, 10.5, 29.0], "elements": "Si O Si Si Si O O O O Si O O Si O O O O O Si O O Si O O Si Si O Si O Si O O O O Si O O Si O Si O O O Si Si O Si Si Si O Si O O O Si O O O O O O O O Si O O O O O Si O O O Hf Hf Hf Hf Hf Hf O Hf O Hf O O O O O Hf Hf O O O O Hf O O O Hf O O O O O Hf O O O O Hf Hf Hf Hf O O O O O O O O Hf O Hf O O O Hf O O O O Hf O O O O Hf O Hf O O Hf O O Sc O Ga Sc Sc O O Sc Sc O O Ga Sc O O O O O O", "tags": "11110110001110111110001100100110001001000111100100111100011001000011011112122121111121212221122221111212121121221211221111211221112211222222122211111111111111111111", "positions_angstrom": [[9.232, 8.242, 12.092], [7.431, 0.046, 11.773], [3.442, 6.401, 13.84], [2.315, 7.344, 9.683], [8.864, 7.868, 6.533], [10.471, 2.11, 12.235], [1.438, 6.162, 10.438], [5.533, 2.681, 6.871], [7.373, 4.471, 6.231], [2.384, 2.802, 9.086], [4.19, 1.205, 14.626], [9.27, 3.918, 10.466], [5.178, 4.86, 12.001], [10.433, 10.126, 8.762], [4.706, 10.204, 10.832], [8.677, 1.316, 9.922], [9.03, 8.263, 10.476], [3.363, 1.765, 9.894], [7.865, 7.539, 9.579], [9.747, 3.645, 5.582], [7.304, 3.575, 8.675], [9.928, 2.061, 5.962], [4.687, 6.245, 12.787], [10.133, 6.909, 12.378], [4.35, 5.27, 8.991], [6.373, 3.944, 7.381], [2.513, 8.455, 10.818], [0.784, 9.171, 7.749], [3.167, 4.187, 8.871], [8.012, 2.612, 18.691], [0.628, 4.467, 12.222], [6.188, 0.344, 5.852], [8.029, 0.079, 7.697], [1.421, 7.861, 8.435], [0.071, 3.286, 11.16], [2.064, 2.247, 7.623], [4.922, 0.519, 8.205], [7.421, 3.67, 13.549], [10.311, 8.581, 6.612], [8.949, 4.845, 6.363], [3.718, 6.763, 9.07], [0.068, 1.318, 14.775], [7.699, 7.881, 12.684], [8.497, 4.562, 9.218], [4.742, 0.926, 9.764], [1.906, 10.106, 7.066], [2.13, 1.106, 6.49], [7.417, 1.464, 10.968], [5.07, 1.144, 6.704], [5.334, 5.141, 7.722], [5.065, 8.613, 14.626], [5.261, 9.112, 13.095], [6.033, 1.804, 10.225], [7.887, 5.934, 9.78], [7.746, 10.481, 6.092], [3.649, 1.097, 5.906], [9.071, 6.394, 5.858], [5.079, 4.997, 10.409], [6.727, 4.622, 12.369], [9.815, 1.931, 7.591], [0.899, 1.515, 5.491], [5.219, 9.692, 15.778], [9.45, 4.824, 7.92], [9.256, 0.728, 8.53], [8.181, 7.773, 8.018], [7.981, 8.925, 5.652], [4.208, 3.748, 12.664], [7.757, 2.388, 12.252], [8.751, 1.072, 5.374], [0.934, 6.07, 11.967], [6.45, 8.117, 10.074], [1.08, 2.984, 9.968], [2.066, 6.755, 20.069], [7.102, 9.164, 23.196], [10.25, 8.274, 16.622], [8.852, 6.58, 22.097], [5.35, 1.328, 22.095], [3.478, 5.445, 19.434], [5.35, 6.578, 22.099], [8.869, 9.739, 17.21], [7.262, 5.206, 19.517], [7.886, 0.659, 14.956], [2.144, 0.72, 15.149], [3.603, 7.903, 14.474], [1.849, 10.459, 23.566], [6.566, 3.333, 18.993], [0.105, 5.171, 21.618], [6.232, 2.863, 14.372], [0.102, 9.167, 23.197], [1.85, 6.578, 22.102], [0.098, 10.421, 21.613], [1.684, 1.501, 19.954], [8.272, 2.526, 17.087], [3.599, 10.416, 21.611], [0.101, 3.914, 23.199], [7.102, 2.441, 21.807], [1.849, 2.765, 23.623], [5.431, 6.091, 19.814], [0.194, 6.763, 19.355], [1.439, 7.396, 16.069], [9.934, 6.464, 17.566], [8.852, 8.016, 23.624], [7.13, 5.876, 17.585], [5.35, 10.457, 23.568], [6.76, 10.34, 19.339], [0.102, 7.697, 21.807], [0.278, 4.686, 15.593], [7.524, 5.146, 14.608], [8.849, 10.457, 23.572], [4.495, 1.999, 18.337], [8.852, 1.329, 22.097], [3.601, 9.164, 23.195], [6.019, 1.112, 15.642], [1.851, 8.018, 23.626], [5.294, 0.982, 19.966], [8.792, 6.501, 20.01], [7.103, 10.414, 21.611], [3.6, 7.69, 21.81], [6.147, 8.591, 18.633], [0.173, 1.713, 17.95], [6.226, 0.82, 17.658], [4.139, 3.253, 14.6], [0.1, 2.449, 21.804], [9.383, 0.939, 16.405], [0.54, 8.658, 18.67], [7.102, 7.691, 21.808], [8.848, 5.207, 23.569], [5.677, 7.182, 17.391], [8.302, 1.239, 19.549], [0.864, 10.146, 16.456], [5.351, 2.765, 23.621], [3.597, 5.164, 21.615], [1.345, 0.16, 18.492], [4.892, 2.769, 16.534], [7.098, 5.165, 21.613], [3.6, 2.442, 21.808], [5.349, 5.206, 23.571], [3.6, 3.913, 23.199], [8.852, 2.765, 23.625], [1.848, 1.33, 22.093], [3.568, 3.546, 19.067], [5.351, 8.016, 23.622], [7.101, 3.913, 23.197], [1.851, 5.208, 23.578], [1.315, 4.911, 18.603], [9.086, 0.876, 13.211], [9.772, 9.558, 12.796], [7.565, 6.921, 14.22], [0.565, 3.141, 19.381], [0.351, 3.295, 14.094], [3.394, 5.26, 15.002], [8.966, 7.246, 15.37], [1.819, 5.629, 16.508], [8.948, 5.266, 16.108], [9.02, 3.779, 19.299], [6.039, 7.422, 15.248], [6.302, 9.139, 11.542], [3.313, 9.516, 12.188], [2.151, 10.318, 13.479], [2.189, 2.741, 14.872], [8.886, 3.261, 14.175], [2.066, 6.44, 13.035], [3.023, 0.767, 17.57], [3.877, 6.332, 17.633]]}, "structure_after_r2SCAN": {"cell_angstrom": [10.5, 10.5, 29.0], "elements": "Si O Si Si Si O O O O Si O O Si O O O O O Si O O Si O O Si Si O Si O Si O O O O Si O O Si O Si O O O Si Si O Si Si Si O Si O O O Si O O O O O O O O Si O O O O O Si O O O Hf Hf Hf Hf Hf Hf O Hf O Hf O O O O O Hf Hf O O O O Hf O O O Hf O O O O O Hf O O O O Hf Hf Hf Hf O O O O O O O O Hf O Hf O O O Hf O O O O Hf O O O O Hf O Hf O O Hf O O Sc O Ga Sc Sc O O Sc Sc O O Ga Sc O O O O O O", "tags": "11110110001110111110001100100110001001000111100100111100011001000011011112122121111121212221122221111212121121221211221111211221112211222222122211111111111111111111", "positions_angstrom": [[9.244, 8.1, 12.068], [7.426, -0.049, 11.752], [3.489, 6.224, 13.787], [2.304, 7.313, 9.671], [8.864, 7.868, 6.533], [10.504, 2.006, 12.179], [1.444, 6.099, 10.388], [5.533, 2.681, 6.871], [7.373, 4.471, 6.231], [2.384, 2.802, 9.086], [4.229, 1.022, 14.388], [9.267, 3.874, 10.467], [5.238, 4.723, 11.941], [10.433, 10.126, 8.762], [4.709, 10.176, 10.815], [8.682, 1.279, 9.932], [9.042, 8.215, 10.459], [3.369, 1.767, 9.899], [7.87, 7.506, 9.566], [9.747, 3.645, 5.582], [7.304, 3.575, 8.675], [9.928, 2.061, 5.962], [4.765, 6.076, 12.779], [10.148, 6.768, 12.322], [4.35, 5.27, 8.991], [6.373, 3.944, 7.381], [2.494, 8.405, 10.82], [0.784, 9.171, 7.749], [3.167, 4.187, 8.871], [8.194, 2.343, 18.578], [0.678, 4.362, 12.186], [6.188, 0.344, 5.852], [8.029, 0.079, 7.697], [1.421, 7.861, 8.435], [0.065, 3.212, 11.134], [2.064, 2.247, 7.623], [4.922, 0.519, 8.205], [7.464, 3.54, 13.489], [10.311, 8.581, 6.612], [8.949, 4.845, 6.363], [3.718, 6.763, 9.07], [0.115, 1.142, 14.714], [7.72, 7.742, 12.648], [8.506, 4.542, 9.221], [4.743, 0.918, 9.768], [1.906, 10.106, 7.066], [2.13, 1.106, 6.49], [7.427, 1.386, 10.978], [5.07, 1.144, 6.704], [5.334, 5.141, 7.722], [5.094, 8.418, 14.595], [5.247, 8.902, 13.042], [6.044, 1.775, 10.258], [7.904, 5.91, 9.791], [7.746, 10.481, 6.092], [3.649, 1.097, 5.906], [9.071, 6.394, 5.858], [5.118, 4.97, 10.369], [6.787, 4.439, 12.253], [9.815, 1.931, 7.591], [0.899, 1.515, 5.491], [5.208, 9.58, 15.648], [9.45, 4.824, 7.92], [9.256, 0.728, 8.53], [8.181, 7.773, 8.018], [7.981, 8.925, 5.652], [4.259, 3.582, 12.54], [7.855, 2.264, 12.266], [8.751, 1.072, 5.374], [0.972, 5.965, 11.923], [6.446, 8.077, 10.033], [1.053, 2.934, 9.925], [2.232, 6.433, 19.877], [7.282, 8.839, 22.999], [10.295, 7.967, 16.513], [9.032, 6.255, 21.9], [5.529, 1.003, 21.897], [3.602, 5.091, 19.248], [5.529, 6.252, 21.901], [8.899, 9.471, 17.21], [7.452, 4.894, 19.336], [7.979, 0.465, 14.86], [2.207, 0.523, 15.132], [3.664, 7.67, 14.511], [2.028, 10.134, 23.368], [6.741, 3.034, 18.866], [0.284, 4.846, 21.42], [6.282, 2.68, 14.267], [0.281, 8.842, 23.0], [2.029, 6.253, 21.904], [0.277, 10.095, 21.415], [1.877, 1.157, 19.767], [8.46, 2.32, 16.975], [3.778, 10.09, 21.413], [0.281, 3.589, 23.001], [7.281, 2.116, 21.609], [2.028, 2.44, 23.425], [5.59, 5.782, 19.534], [0.343, 6.427, 19.182], [1.501, 7.174, 15.966], [10.046, 6.126, 17.412], [9.032, 7.69, 23.427], [7.308, 5.543, 17.408], [5.529, 10.132, 23.37], [6.975, 10.036, 19.065], [0.281, 7.372, 21.609], [0.385, 4.49, 15.458], [7.415, 4.99, 14.534], [9.028, 10.132, 23.374], [4.583, 1.634, 18.194], [9.031, 1.004, 21.899], [3.781, 8.839, 22.998], [6.074, 0.912, 15.463], [2.03, 7.693, 23.428], [5.482, 0.638, 19.762], [8.947, 6.211, 19.833], [7.282, 10.089, 21.414], [3.779, 7.365, 21.612], [6.241, 8.297, 18.456], [0.31, 1.426, 17.828], [6.385, 0.58, 17.461], [4.187, 3.039, 14.462], [0.28, 2.123, 21.606], [9.449, 0.655, 16.335], [0.639, 8.339, 18.548], [7.281, 7.366, 21.61], [9.027, 4.881, 23.371], [5.786, 6.784, 17.354], [8.499, 0.958, 19.398], [0.848, 9.881, 16.345], [5.53, 2.44, 23.424], [3.776, 4.838, 21.418], [1.43, -0.182, 18.348], [4.931, 2.469, 16.408], [7.278, 4.84, 21.416], [3.779, 2.116, 21.61], [5.528, 4.881, 23.374], [3.779, 3.588, 23.001], [9.032, 2.44, 23.427], [2.027, 1.005, 21.896], [3.669, 3.18, 18.923], [5.53, 7.691, 23.424], [7.28, 3.587, 22.999], [2.03, 4.882, 23.38], [1.47, 4.591, 18.443], [9.164, 0.7, 13.155], [9.814, 9.393, 12.787], [7.58, 6.754, 14.161], [0.747, 2.822, 19.235], [0.44, 3.101, 14.033], [3.409, 5.023, 14.877], [9.047, 6.978, 15.235], [1.9, 5.394, 16.401], [8.996, 4.926, 15.91], [9.202, 3.498, 19.197], [6.114, 7.286, 15.251], [6.279, 9.064, 11.507], [3.33, 9.451, 12.171], [2.13, 10.055, 13.513], [2.251, 2.531, 14.84], [8.945, 3.254, 14.19], [2.133, 6.342, 12.953], [3.094, 0.422, 17.356], [3.949, 5.97, 17.456]]}, "run_times": ["melt and quench of 2 cells with the learned potential PET-MAD, 64 runs (164 atoms): 4,152 to 5,146 s each on 4 vCPUs (AMD EPYC).", "r²SCAN relaxation, 127 runs (164 atoms): 97 to 1,127 s each on 16 vCPUs (AMD EPYC, Intel Xeon).", "HSE06 single point, 4 runs (164 atoms): 407 to 981 s each on 16 vCPUs (AMD EPYC, Intel Xeon)."]}